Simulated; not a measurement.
{"series": "Ions by the loss of CO from M(CO)4(OH2), in the gas", "what_changes": "the central atom, M", "about": "These values are gathered from the members' own records, and the series may have further members that aren't given here. A pair of members is compared in the methods that have both. The methods disagree on it if two put it in opposite orders, each by more than any stated margin, and it's otherwise too close to tell if one is within that margin. Signs are counted likewise. A percentage is null where the mean size is within the margin. Agreement between methods doesn't show that they're right.", "quantities": [{"quantity": "the threshold at 0 K of dissociative ionisation, in eV", "methods_and_checks": ["A threshold is the least energy that an electron has to bring for the parts at rest, with no barrier or resonance calculated, and a negative one means that the step gives out energy. Single points in PySCF, in a triple-zeta basis with diffuse functions (quadruple zeta for CCSD(T)), on ωB97X-D3(BJ) structures, with a shared spin–orbit shift and, unless the value is vertical, zero-point energy. A member may never have been made. Each ion has the lowest form that any start reached. Other isomers weren't searched for, and may lie lower. The check that follows covers only the members that are marked as within it. On 16 measured thresholds of dissociative ionisation (of halomethanes, three hydrides and three carbonyls), ωB97M-V is off by a mean of 0.25 eV (2.1%), which passes the limit of 3% that was set beforehand, as do its trends."], "members": [{"member": "e⁻ + Cr(CO)4(OH2) → Cr(CO)3(OH2)⁺ + CO + 2 e⁻", "note": "The methods disagree on the spin of Cr(CO)3(OH2)⁺: the quartet is lower in r²SCAN-D4, by up to 0.05 eV. The relaxed Cr(CO)3(OH2)⁺ is taken as the sextet in every method. ωB97M-V lies 0.76 eV outside the other functionals' range for this value, so the main value is unsure. In smaller compounds of transition metals where it did so, CCSD(T) usually lay towards the others.", "ωB97M-V": 6.98, "PBE0-D3(BJ)": 7.74, "r²SCAN-D4": 8.63, "B2GP-PLYP-D3(BJ)": 8.94}, {"member": "e⁻ + Mo(CO)4(OH2) → Mo(CO)3(OH2)⁺ + CO + 2 e⁻", "note": "ωB97M-V lies 0.57 eV outside the other functionals' range for this value, so the main value is unsure. In smaller compounds of transition metals where it did so, CCSD(T) usually lay towards the others.", "ωB97M-V": 8.45, "PBE0-D3(BJ)": 9.02, "r²SCAN-D4": 9.2, "B2GP-PLYP-D3(BJ)": 9.15}, {"member": "e⁻ + Fe(CO)4(OH2) → Fe(CO)3(OH2)⁺ + CO + 2 e⁻", "note": "The methods disagree on the spin of Fe(CO)3(OH2)⁺: the doublet is lower in r²SCAN-D4, by up to 0.18 eV. The relaxed Fe(CO)3(OH2)⁺ is taken as the quartet in every method. ωB97M-V lies 0.55 eV outside the other functionals' range for this value, so the main value is unsure. In smaller compounds of transition metals where it did so, CCSD(T) usually lay towards the others. Its own record has more doubts.", "ωB97M-V": 6.93, "PBE0-D3(BJ)": 7.48, "r²SCAN-D4": 8.54, "B2GP-PLYP-D3(BJ)": 9.15}, {"member": "e⁻ + Ru(CO)4(OH2) → Ru(CO)3(OH2)⁺ + CO + 2 e⁻", "note": "ωB97M-V lies 0.44 eV outside the other functionals' range for this value, so the main value is unsure. In smaller compounds of transition metals where it did so, CCSD(T) usually lay towards the others.", "ωB97M-V": 7.6, "PBE0-D3(BJ)": 8.04, "r²SCAN-D4": 8.35, "B2GP-PLYP-D3(BJ)": 8.3}], "agreement": {"margin": 0.05, "all methods": {"on_each_member's_sign": {"agree": 4, "disagree": 0}, "on_each_pair's_order": {"agree": 2, "disagree": 3, "too_close_to_tell": 1}}, "PBE0-D3(BJ) against ωB97M-V": {"on_each_member's_sign": {"agree": 4, "disagree": 0}, "on_each_pair's_order": {"agree": 5, "disagree": 0, "too_close_to_tell": 1}, "mean_difference": 0.58, "mean_absolute_difference_as_percent_of_the_mean_size": 7.7, "mean_absolute_difference_in_changes_between_members_as_percent_of_their_mean_size": 18.9}, "r²SCAN-D4 against ωB97M-V": {"on_each_member's_sign": {"agree": 4, "disagree": 0}, "on_each_pair's_order": {"agree": 3, "disagree": 2, "too_close_to_tell": 1}, "mean_difference": 1.19, "mean_absolute_difference_as_percent_of_the_mean_size": 15.9, "mean_absolute_difference_in_changes_between_members_as_percent_of_their_mean_size": 68.7}, "B2GP-PLYP-D3(BJ) against ωB97M-V": {"on_each_member's_sign": {"agree": 4, "disagree": 0}, "on_each_pair's_order": {"agree": 2, "disagree": 2, "too_close_to_tell": 2}, "mean_difference": 1.4, "mean_absolute_difference_as_percent_of_the_mean_size": 18.6, "mean_absolute_difference_in_changes_between_members_as_percent_of_their_mean_size": 112.4}}}, {"quantity": "the threshold at 0 K of dissociative attachment, with the electron on what remains, in eV", "methods_and_checks": ["A threshold is the least energy that an electron has to bring for the parts at rest, with no barrier or resonance calculated, and a negative one means that the step gives out energy. Single points in PySCF, in a triple-zeta basis with diffuse functions (quadruple zeta for CCSD(T)), on ωB97X-D3(BJ) structures, with a shared spin–orbit shift and, unless the value is vertical, zero-point energy. A member may never have been made. Each ion has the lowest form that any start reached. Other isomers weren't searched for, and may lie lower. Thresholds of attachment aren't checked against measurements."], "members": [{"member": "e⁻ + Cr(CO)4(OH2) → Cr(CO)3(OH2)⁻ + CO", "note": "The double hybrid lies 0.61 eV outside the other functionals' range for this value. Either side may be wrong, as where one determinant describes a species badly. The quartet of Cr(CO)3(OH2)⁻ lies too close to its doublet to be sure of its spin. Its own record has more doubts.", "ωB97M-V": 0.82, "PBE0-D3(BJ)": 0.8, "r²SCAN-D4": 0.74, "B2GP-PLYP-D3(BJ)": 1.44}, {"member": "e⁻ + Mo(CO)4(OH2) → Mo(CO)3(OH2)⁻ + CO", "ωB97M-V": 0.68, "PBE0-D3(BJ)": 0.67, "r²SCAN-D4": 0.65, "B2GP-PLYP-D3(BJ)": 0.63}, {"member": "e⁻ + Fe(CO)4(OH2) → Fe(CO)3(OH2)⁻ (as loosely held pieces) + CO", "note": "Fe(CO)3(OH2)⁻ has 1 stretched or broken Fe–O bond (2.97 Å). Without the long bond, its pieces are C3FeO3 (Hirshfeld charge -0.98) and OH2 (Hirshfeld charge -0.02). So this value isn't comparable with an intact ion's. The methods disagree on the spin of Fe(CO)3(OH2)⁻: the quartet is lower in B2GP-PLYP-D3(BJ), by up to 0.68 eV. The relaxed Fe(CO)3(OH2)⁻ is taken as the doublet in every method. The double hybrid lies 2.92 eV outside the other functionals' range for this value. Either side may be wrong, as where one determinant describes a species badly. Its own record has more doubts.", "ωB97M-V": -0.07, "PBE0-D3(BJ)": -0.17, "r²SCAN-D4": -0.09, "B2GP-PLYP-D3(BJ)": 2.85}, {"member": "e⁻ + Ru(CO)4(OH2) → Ru(CO)3(OH2)⁻ (as loosely held pieces) + CO", "note": "Ru(CO)3(OH2)⁻ has 1 stretched or broken Ru–O bond (3.59 Å). Without the long bond, its pieces are C3O3Ru (Hirshfeld charge -0.91) and OH2 (Hirshfeld charge -0.09). So this value isn't comparable with an intact ion's.", "ωB97M-V": -0.03, "PBE0-D3(BJ)": -0.11, "r²SCAN-D4": -0.14, "B2GP-PLYP-D3(BJ)": -0.27}], "agreement": {"margin": 0.05, "all methods": {"on_each_member's_sign": {"agree": 2, "disagree": 1, "too_close_to_tell": 1}, "on_each_pair's_order": {"agree": 3, "disagree": 3}}, "PBE0-D3(BJ) against ωB97M-V": {"on_each_member's_sign": {"agree": 3, "disagree": 0, "too_close_to_tell": 1}, "on_each_pair's_order": {"agree": 5, "disagree": 0, "too_close_to_tell": 1}, "mean_difference": -0.0525, "mean_absolute_difference_as_percent_of_the_mean_size": 13.1, "mean_absolute_difference_in_changes_between_members_as_percent_of_their_mean_size": 9.8}, "r²SCAN-D4 against ωB97M-V": {"on_each_member's_sign": {"agree": 3, "disagree": 0, "too_close_to_tell": 1}, "on_each_pair's_order": {"agree": 5, "disagree": 0, "too_close_to_tell": 1}, "mean_difference": -0.06, "mean_absolute_difference_as_percent_of_the_mean_size": 15.0, "mean_absolute_difference_in_changes_between_members_as_percent_of_their_mean_size": 9.5}, "B2GP-PLYP-D3(BJ) against ωB97M-V": {"on_each_member's_sign": {"agree": 2, "disagree": 1, "too_close_to_tell": 1}, "on_each_pair's_order": {"agree": 3, "disagree": 2, "too_close_to_tell": 1}, "mean_difference": 0.812, "mean_absolute_difference_as_percent_of_the_mean_size": 239.4, "mean_absolute_difference_in_changes_between_members_as_percent_of_their_mean_size": 300.3}}}]}